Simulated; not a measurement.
{"formula": "NbCoRuSn", "space_group": "F-43m", "property": "relaxed structure and formation energy", "method": {"name": "r²SCAN", "program": "dft", "known_error": "On alloys and other crystals with few anions or none in our tests, it missed measured formation enthalpies by 0.05 eV per atom and volumes by 1.5% on average. Its competing phases and elements may have used any of our builds. Put on one zero, their energies agreed within 0.13 meV per atom in nine of ten, but about one magnetic run in fifty ended in another state."}, "notes": ["A learned potential took the relaxation's first steps, and DFT finished it. No distortion of lower symmetry was looked for, except any that an order of spins or orbitals brings, so the crystal may be unstable against one.", "The values with spin–orbit coupling rest on a further run, with no atom moved and the spins started along c. All the others leave it out.", "The hull is built from a list of measured and predicted phases of these elements, in the same method. Most of those were relaxed by a learned potential and then loosely by DFT, which in a few left the potential's cell as it was.", "In our tests the cohesive energies of 22 transition metals missed by 0.4 eV per atom on average, and a compound carries its elements' errors in proportion.", "Our list of phases has no other structure of this formula, so none was compared.", "r²SCAN puts the magnetic metals Cr, Fe and Co too low in energy beside many of their compounds, so one that has been made can seem unstable, most of all where that element is among its competing phases. In our tests, the formation energies of CoSb, Co₂P, Zr₂Co, HfCo₂, FeGe, FeSi and Cr₃Si lay about 0.1 to 0.2 eV per atom above measured ones, but those of Pt's alloys with Cr or Fe (CrPt₃, FePt, FePt₃ and Fe₃Pt) lay about as far below.", "r²SCAN can choose the wrong magnetic order, or give one to a crystal that really has none."], "caution": "Some of these results are doubtful; see the notes after them.", "values": {"formation_energy_eV_per_atom": -0.268, "energy_above_hull_meV_per_atom": 30, "cohesive_energy_eV_per_atom": 5.45, "band_gap_eV": 0.18, "gap_is_direct": false, "least_direct_gap_eV": 1.0, "density_g_per_cm3": 9.93, "volume_Å3_per_atom": 15.53, "magnetic_order": "ferromagnetic", "kind_of_order_is_decided_in_this_method": true, "net_moment_μB_per_formula_unit": 2.0, "formation_energy_with_spin_orbit_eV_per_atom": -0.266, "band_gap_with_spin_orbit_eV": 0.18, "dimensions_of_bonding": 3, "is_polar": false, "nearest_neighbours_Å": {"Co–Sn": 2.72, "Nb–Co": 2.72, "Nb–Ru": 2.72}, "neighbours": {"Nb": "4 Co at 2.72 Å, 4 Ru at 2.72 Å and 6 Sn at 3.14 Å", "Co": "4 Nb at 2.72 Å, 4 Sn at 2.72 Å and 6 Ru at 3.14 Å", "Ru": "4 Nb at 2.72 Å, 4 Sn at 2.72 Å and 6 Co at 3.14 Å", "Sn": "4 Co at 2.72 Å, 4 Ru at 2.72 Å and 6 Nb at 3.14 Å"}, "lowest_mixture_of_other_formulas": [{"formula": "Nb2Ru3Sn2", "space_group": "R3m", "share_of_atoms": 0.583, "formation_energy_eV_per_atom": -0.383, "structure_is_from": "OQMD"}, {"formula": "NbCoSn", "space_group": "F-43m", "share_of_atoms": 0.25, "formation_energy_eV_per_atom": -0.299, "structure_is_from": "the Materials Project"}, {"formula": "Co", "share_of_atoms": 0.167}], "energy_above_that_mixture_meV_per_atom": 30}, "structure": {"cell": {"a": 6.287}, "sites": [["Nb", "4a", 0, 0, 0], ["Co", "4c", 0.25, 0.25, 0.25], ["Ru", "4d", 0.75, 0.75, 0.75], ["Sn", "4b", 0.5, 0.5, 0.5]], "relaxed_in": "r²SCAN", "before_relaxation": {"source": "a calculated one from the Open Quantum Materials Database", "space_group": "F-43m", "cell": {"a": 6.313}, "sites": [["Nb", "4a", 0, 0, 0], ["Co", "4c", 0.25, 0.25, 0.25], ["Ru", "4d", 0.75, 0.75, 0.75], ["Sn", "4b", 0.5, 0.5, 0.5]]}}, "notes_on_the_results": {"notes": ["The formation energy is relative to bcc Nb, ferromagnetic fcc Co (lower in r²SCAN than its usual form), hcp Ru and grey Sn.", "The band gap is indirect, from L to X. Both edges of the gap belong to the majority spin. The least direct gap within one spin lies at a point near k = (0.67, 0.67, 0). Here k is in the reciprocal axes of the conventional cell.", "Calculated moments can open a gap as narrow as this crystal's in one that is really a metal, as r²SCAN's do in TaSe₂, though a real gap may also be wider."]}, "run_times": {"relaxation_and_ground_state": ["The learned potential PET-OMat, first guess at the structure, which DFT may not use (4 atoms): 11 s on 4 vCPUs (AMD EPYC).", "r²SCAN single point, 12 runs: from 4 s (4 atoms, 7×7×7 k-mesh, light settings) to 27 s (16 atoms, 128 k-points, spin-polarised, light settings) on 4 vCPUs, summing to 2.2 min.", "r²SCAN relaxation (4 atoms, 7×7×7 k-mesh, spin-polarised, 4 steps): 7 s on 4 vCPUs (AMD EPYC).", "r²SCAN relaxation (8 atoms, 338 k-points, spin-polarised, 4 steps): 8 s on 16 vCPUs (AMD EPYC).", "r²SCAN single point with band energies, 3 runs (4 atoms, spin-polarised): from 5 s (6×6×6 k-mesh, bands at 14 k-points) to 11 s (9×9×9 k-mesh, bands at 74 k-points) on 4 vCPUs (AMD EPYC), summing to 24 s.", "r²SCAN+SOC single point with band energies (4 atoms, 6×6×6 k-mesh, bands at 14 k-points): 13 s on 4 vCPUs (AMD EPYC).", "Together these used 14 vCPU-minutes."]}}